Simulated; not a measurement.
{"formula": "NaSi6", "space_group": "Cmcm", "property": "orbital make-up of the electronic states", "method": {"name": "r²SCAN, with Löwdin's projections of the states", "program": "our DFT code", "known_error": "In our tests on 61 crystals, our DFT code and VASP agreed within 0.05 eV on a centre and 1 point on a share nine times in ten, but another choice of orbitals often changes a share by 10 to 60% of itself, and typically moves a centre by 0.1 eV, or by 0.3 for an early metal's d and 0.7 for a metal's p."}, "notes": ["Our DFT code projects the states on free atoms' orbitals, made orthogonal by Löwdin's method, and our own script averages over energy, so counts and shares are approximate.", "A shell's centre is the mean energy of the middle 80% of its filled states, over all its element's atoms, and its marks are the means around their 10% and 90% points. Its count includes its share of the bonds, so a formally empty shell has one too.", "Energies are from the Fermi level, and states are counted down to −17 eV. A shell may have gaps between its marks, so its centre is a mean and needn't be a level. Weight in a distant band can pull a mark far out, and the centre too.", "Densities of states are of both spins, and are converged to about 5%, except beside narrow peaks and in dips. Those at the Fermi level are averaged over about 0.1 eV, so beside a steep edge they take in its tail."], "caution": "Some of these results are doubtful; see the notes after them.", "structure": {"cell": {"a": 4.085, "b": 10.589, "c": 12.324}, "sites": [["Na", "4c", 0, 0.2126, 0.25], ["Si", "8f", 0, 0.067, 0.6541], ["Si", "8f", 0, 0.2557, 0.5493], ["Si", "8f", 0, 0.473, 0.5942]], "relaxed_in": "r²SCAN", "starting_structure": "a calculated one from the Materials Project"}, "values": {"filled_shells": {"Si 3p": {"electrons_per_atom": 2.9, "centre_eV": -4.71, "lower_mark_eV": -9.7, "upper_mark_eV": -2.2}}, "states_at_the_fermi_level_per_eV_per_atom": 0.26, "mean_states_per_eV_per_atom_in_ranges_from_the_fermi_level": {"−1.5 to 0 eV": 0.095, "−0.3 to 0 eV": 0.23, "0 to 0.3 eV": 0.27, "0 to 1.5 eV": 0.46}, "shares_at_the_fermi_level_percent": {"Si 3p": 56, "the rest": 44}, "states_at_the_fermi_level_per_eV_per_atom_of_its_element": {"Si 3p": 0.17}}, "ground_state": {"method": "r²SCAN", "program": "our DFT code", "energy_above_hull_meV_per_atom": 63, "magnetic_order": "none"}, "notes_on_the_results": {"notes": ["Within 1.5 eV of the Fermi level the density of states, per eV and atom and averaged over about 0.1 eV, is highest (0.61) at +1.00 eV. Unaveraged, it is under 0.002, as in a gap or a very light band, from about −1.43 to −1.23 eV.", "The rest of the states lies in shells that aren't named, such as most elements' outer s, or in no orbital, as between the atoms. At the Fermi level it is so large that the named shells are a poor description. Most metals' empty p shells aren't projected on, so their neighbours' counts and shares take in part of that weight."]}, "run_times": {"this_property": ["Our DFT code, r²SCAN single point with density of states (14 atoms, 243 k-points, 1,734-point k-mesh for the density of states): 22 s on 16 vCPUs (AMD EPYC)."]}}